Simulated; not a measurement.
{"formula": "V3Al", "space_group": "P2_1/m", "property": "magnetocrystalline anisotropy and orbital moments", "method": {"name": "r²SCAN with spin–orbit coupling, in the projected form, by second variation, summed by tetrahedra, without the spins' canting", "program": "dft", "known_error": "On 20 ferromagnetic metals in our tests, given their measured structures and orders, it had the measured easy direction for 16 and the anisotropy constant within a factor of two for 10, but another order can reverse its sign. r²SCAN has no unique form for spins that can tilt. On 60 random magnets with small cells, in the DFT code but with smearing, older PAW data and coarser k-meshes, the spin–orbit part in its multicollinear form, which we trust less, differed from the projected form's by a median of 21%, and had the other sign for 6."}, "notes": ["In the calculated order, spins are opposed in all of the V3–V3 pairs at 2.67 Å and in none of the V2–V3 pairs at 2.70 Å. An element's sites are numbered as they come in the structure. The real crystal's pattern can be another.", "The anisotropy is for 0 K, and includes the dipolar energy. We haven't tested the orbital moments against measurements.", "The remaining notes are on the crystal's structure and ground state.", "r²SCAN can give a metal moments that are too large, or that the real one lacks, and can choose the wrong order."], "caution": "The crystal's structure or ground state is in some doubt; see the notes after the results.", "structure": {"cell": {"a": 5.131, "b": 4.167, "c": 5.294, "beta": 100.99}, "sites": [["V", "2e", 0.121, 0.25, 0.1973], ["V", "2e", 0.1136, 0.25, 0.7126], ["V", "2e", 0.634, 0.25, 0.9326], ["Al", "2e", 0.6339, 0.25, 0.4266]], "relaxed_in": "r²SCAN", "starting_structure": "a calculated one from the Alexandria database"}, "values": {"anisotropy_constant_MJ_per_m3": 0.017, "anisotropy_energy_meV_per_magnetic_atom": 0.003, "easy_axis": "[1 0 0.48]", "hard_axis": "b", "direction_is_clear_of_the_k_point_error": true, "orbital_moments_μB": {"spins along [1 0 0.48]": {"V2": -0.013, "V3": -0.01}, "spins along [−0.35 0 1]": {"V2": -0.014, "V3": -0.012}}}, "ground_state": {"method": "r²SCAN", "program": "dft", "energy_above_hull_meV_per_atom": 111, "magnetic_order": "antiferromagnetic"}, "notes_on_the_results": {"notes": ["Spin–orbit coupling is added to the collinear state by second variation. In r²SCAN the spin moments within atomic spheres are V1 ±0.06, V2 ±1.05, V3 ±0.96 μB.", "The easiest direction is [1 0 0.48]. Spins along [−0.35 0 1] cost 0.0030 meV per magnetic atom more, and along b, the hardest, 0.0090. The barrier between the first two is K = 0.0175 MJ/m³, to within about 0.0027 from the k-points and how they are summed.", "In meV per magnetic atom, the energy along [−0.35 0 1] less that along [1 0 0.48] is made of −0.0003 from spin–orbit coupling in second variation with smearing, +0.0009 from removing the smearing and +0.0024 from the dipolar fields between the atoms (without a sample's shape). Half the change in each element's spin–orbit energy is V −0.0003, Al +0.0000. That splits what two elements cause together equally between them, and would add up to the first part if second order were exact. The shares leave out what removing the smearing adds, so they are at best a rough guide to which element causes the anisotropy.", "Orbital moments are means over a site's atoms, projected on orthogonalised (Löwdin) atomic orbitals, in second variation, and positive where parallel to the atom's spin.", "The dipolar part is summed over the spin density of the run without spin–orbit coupling. It leaves out each atom's field on itself, taking an atom to be all the points that lie nearest to it. With touching spheres as the atoms, it would be +0.0026 meV per magnetic atom, in place of +0.0024.", "In its projected form, r²SCAN sees the spin density only along the direction that is being tested, so a tilt of the spins away from that direction has no exchange field. Symmetry lets the spins cant when they lie along some of these directions. The projected form leaves out the energy of that canting, which can exceed the whole anisotropy, and reverse its sign.", "The finest k-mesh has 1,440 points. The directions' energies are summed on it by tetrahedra, which have no smearing but converge more slowly with the k-mesh. The density, the spin and orbital moments and the elements' shares have a Gaussian smearing of 0.1 eV. The PAW data and the cutoff, of 429 eV, are the defaults of the DFT code.", "The remaining notes are on the crystal's structure and ground state.", "The crystal lies 111 meV per atom above another structure of this formula, one from our own calculations in space group Fm-3m.", "Another structure of this formula, one from the Materials Project in space group Pm-3n, lies 15 meV per atom below the crystal."]}, "run_times": {"this_property": ["r²SCAN single point (16 atoms, 180 k-points, spin-polarised): 17 s on 8 vCPUs (Intel Xeon).", "NumPy and SciPy, dipolar sum over the spin density: 4 s on 8 vCPUs (Intel Xeon).", "r²SCAN single point with force-theorem magnetic anisotropy, continued from the converged state (16 atoms, 180 k-points, 1,440-point k-mesh for the non-self-consistent bands, spin-polarised): 4.6 min on 8 vCPUs (Intel Xeon).", "Together these used 40 vCPU-minutes."]}}